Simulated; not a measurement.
{"formula": "Cs2PdH2", "space_group": "Pnnm", "property": "relaxed structure and formation energy", "method": {"name": "r²SCAN+rVV10", "program": "dft"}, "notes": ["DFT took every step of the relaxation. No distortion of lower symmetry was looked for, except any that an order of spins or orbitals brings, so the crystal may be unstable against one.", "The hull is built from a list of measured and predicted phases of these elements, in the same method. Most of those were relaxed by a learned potential and then loosely by DFT, which in a few left the potential's cell as it was.", "In our tests the cohesive energies of 22 transition metals missed by 0.4 eV per atom on average, and a compound carries its elements' errors in proportion.", "The formation energy leaves out zero-point energy, which matters with so much hydrogen.", "The formation energy is relative to bcc Cs, fcc Pd (ferromagnetic in r²SCAN+rVV10, unlike the real metal; the moments lower that metal by about 10 meV per Pd atom) and H₂ molecules.", "The gap in r²SCAN+rVV10 is typically 20 to 30% too narrow, by our tests."], "values": {"formation_energy_eV_per_atom": -0.291, "energy_above_hull_meV_per_atom": 26, "cohesive_energy_eV_per_atom": 2.43, "band_gap_eV": 1.72, "gap_is_direct": false, "least_direct_gap_eV": 1.78, "density_g_per_cm3": 4.07, "volume_Å3_per_atom": 30.52, "magnetic_order": "none", "dimensions_of_bonding": 3, "is_polar": false, "nearest_neighbours_Å": {"Pd–H": 1.68, "Cs–H": 3.03}, "neighbours": {"Cs": "4 H (1 at 3.03, 2 at 3.06 and 1 at 3.13 Å) [CsH₄, with angles of 90, 92, 163 and 165°]", "Pd": "2 H at 1.68 Å (180° apart)", "H": "1 Pd at 1.68 Å and 4 Cs (1 at 3.03, 2 at 3.06 and 1 at 3.13 Å)"}, "shortest_distances_of_other_pairs_Å": {"Cs–Pd": 3.45}, "lowest_mixture_of_other_formulas": [{"formula": "Cs3PdH3", "space_group": "P4_2/mnm", "share_of_atoms": 0.7, "formation_energy_eV_per_atom": -0.314, "structure_is_by_analogy": true}, {"formula": "CsPdH", "space_group": "Cmcm", "share_of_atoms": 0.3, "formation_energy_eV_per_atom": -0.281, "structure_is_from": "Alexandria"}], "energy_above_that_mixture_meV_per_atom": 13, "lower_form_from_a_second_start": {"space_group": "Pnnm", "cell": {"a": 6.855, "b": 8.408, "c": 5.452}, "sites": [["Cs", "4g", 0.3997, 0.258, 0], ["Pd", "2a", 0, 0, 0], ["H", "4g", 0.2215, 0.9154, 0]]}}, "structure": {"cell": {"a": 6.09, "b": 8.265, "c": 6.064}, "sites": [["Cs", "4g", 0.4515, 0.2522, 0], ["Pd", "2a", 0, 0, 0], ["H", "4g", 0.0569, 0.8017, 0]], "relaxed_in": "r²SCAN+rVV10", "before_relaxation": {"source": "a calculated one from the Alexandria database", "space_group": "P2_1/c", "cell": {"a": 6.112, "b": 8.649, "c": 8.66, "beta": 134.6}, "sites": [["Cs", "4e", 0.4189, 0.2466, 0.9354], ["Pd", "2a", 0, 0, 0], ["H", "4e", 0.0981, 0.6869, 0.5787]]}}, "notes_on_the_results": {"notes": ["The crystal's relaxation began in space group P2_1/c with 10 atoms in the primitive cell, and ended within 0.03 Å of the higher symmetry of space group Pnnm.", "Started from a learned potential's guess instead, DFT relaxes the crystal into another form, with space group Pnnm and 31.42 Å³ per atom, which is 5 meV per atom lower.", "Neighbours in that form: Cs has 4 H (1 at 2.98, 1 at 3.13 and 2 at 3.14 Å) [CsH₄, with angles of 84, 107, 116 and 120°]. Pd has 2 H at 1.68 Å (180° apart). H has 1 Pd at 1.68 Å and 4 Cs (1 at 2.98, 1 at 3.13 and 2 at 3.14 Å). The shortest Cs–Pd distance is 3.47 Å.", "The other values and the later notes are of the crystal, and not of that form.", "The crystal lies 26 meV per atom above another structure of this formula, one built by analogy with a form of Na₂PdH₂, in space group I4/mmm. That structure has a formation energy of −0.317 eV per atom and 25.8 Å³ per atom, and is listed with 5 atoms in its primitive cell. On its own mesh of k-points, that structure's gap is 1.6 eV in r²SCAN+rVV10.", "No moments survive from a start with parallel spins.", "The band gap is indirect, from Γ to a point near k = (0.33, 0, 0.33). The least direct gap lies at a point near k = (0.31, 0.01, 0.32). Here k is in the reciprocal axes of the conventional cell."], "on_the_method": {"known_error": "On compounds with a large volume per atom in our tests, it missed measured formation enthalpies by 0.06 eV per atom and volumes by 1.7% on average. Its competing phases and elements may have used any of our builds. Put on one zero, their energies agreed within 0.13 meV per atom in nine of ten, but about one magnetic run in fifty ended in another state."}}, "run_times": {"relaxation_and_ground_state": ["The learned potential PET-MAD, first guess at the structure, which DFT may not use (10 atoms): 15 s on 4 vCPUs (AMD EPYC).", "r²SCAN+rVV10 single point, 2 runs (10 atoms, 36 k-points, spin-polarised): 18 s each on 4 vCPUs (Intel Xeon).", "r²SCAN+rVV10 relaxation, 5 runs (10 atoms): from 8 s (120 k-points, 2 steps) to 14 s (144 k-points, 2 steps) on 16 vCPUs, summing to 56 s.", "r²SCAN+rVV10 relaxation (10 atoms, 24 k-points, 5 steps): 20 s on 4 vCPUs (Intel Xeon).", "r²SCAN+rVV10 single point with band energies, 3 runs (10 atoms, 36 k-points): from 7 s (bands at 99 k-points) to 10 s (bands at 40 k-points) on 16 vCPUs, summing to 27 s.", "Together these used 27 vCPU-minutes."]}}